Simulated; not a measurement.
{"formula": "NaV2O6H", "space_group": "C2/c", "property": "effective masses", "method": {"name": "r²SCAN without spin–orbit coupling or phonons, as the bare bands' conductivity masses, averaged over each edge's carriers at 300 K", "program": "The DFT code and BoltzTraP2 26.3.1"}, "notes": ["A carrier's mass is the harmonic mean over directions.", "The distance to the next band is the least at one k-point, among the states within 0.1 eV of the edge.", "Coordinates of k are in the reciprocal axes of the conventional cell.", "The remaining notes are on the crystal's structure and ground state.", "In a chromate or an alkali metal's vanadate, the gap in r²SCAN can be too wide, as four were by 15 to 23% in our tests."], "caution": "Some of these results are doubtful; see the notes after them.", "structure": {"cell": {"a": 10.515, "b": 9.62, "c": 5.765, "beta": 105.9}, "sites": [["Na", "4e", 0, 0.1326, 0.25], ["V", "8f", 0.235, 0.4097, 0.23], ["O", "8f", 0.0962, 0.097, 0.6801], ["O", "8f", 0.1717, 0.256, 0.1937], ["O", "8f", 0.1805, 0.495, 0.4577], ["H", "4e", 0, 0.8857, 0.25]], "relaxed_in": "r²SCAN", "starting_structure": "a calculated one from the Alexandria database"}, "values": {"electron_mass_mₑ": 3.7, "electron_masses_by_direction_mₑ": {"at 3° from c": 2.1, "along b": 4.8, "at 3° from the normal to the bc plane": 8.1}, "electron_density_of_states_mass_mₑ": 5.6, "effective_density_of_conduction_states_at_300_K_per_cm3": 3.4e+20, "conduction_bottom_at": "near k = (0.33, 0, −0.41)", "distance_to_the_next_conduction_band_eV": 0.0, "hole_mass_mₑ": 14, "hole_masses_by_direction_mₑ": {"at 17° from c": 10, "at 17° from the normal to the bc plane": 16, "along b": 20}, "hole_density_of_states_mass_mₑ": 15, "effective_density_of_valence_states_at_300_K_per_cm3": 1.5e+21, "valence_top_at": "near k = (1.14, 0, −0.39)", "distance_to_the_next_valence_band_eV": 0.0}, "ground_state": {"method": "r²SCAN", "program": "dft", "energy_above_hull_meV_per_atom": 56, "magnetic_order": "none"}, "notes_on_the_results": {"notes": ["HSE06 puts the valence top at Γ, so the holes' masses may differ from these."], "on_the_method": {"known_error": "We have no test on bands as narrow as its electrons' and holes', whose masses depend strongly on the functional, and whose real carriers often hop as small polarons."}}, "run_times": {"this_property": ["r²SCAN single point with band energies, 5 runs (20 atoms, 36 k-points): from 12 s (bands at 60 k-points) to 34 s (bands at 320 k-points) on 16 vCPUs (Intel Xeon), summing to 98 s.", "r²SCAN single point with band energies (20 atoms, 36 k-points, bands at 2 k-points): 11 s on 4 vCPUs (Intel Xeon).", "BoltzTraP2, band interpolation and Boltzmann transport (20 atoms, 11 bands, 569 irreducible k-points): 6 s on 4 vCPUs (AMD EPYC).", "Together these used 27 vCPU-minutes."]}}